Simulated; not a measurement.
{"formula": "Cs2U3TaO12", "space_group": "C2/m", "property": "electric field gradients and quadrupole couplings", "method": {"name": "r²SCAN+U (U = 1 eV on uranium)", "program": "dft", "known_error": "In our tests on 74 crystals, none a known magnet or with a U, 83 quadrupole couplings lay typically 10% from the measured ones, but small ones can be far off, and in four salts with nearly degenerate d orbitals Fe's Mössbauer splittings were mostly 1.6 to 3 times too large."}, "notes": ["The gradients are for atoms at rest. Vzz is the tensor's principal value of largest size. A coupling is the size of eQVzz/h, for the isotope's tabulated quadrupole moment Q (Stone, IAEA, INDC(NDS)-0833, 2021). A site's number counts its element's sites in the structure's order.", "Spin–orbit coupling is left out, which can move the gradients at and beside U and Ta. In our tests it moved some heavy elements' by next to nothing, and Bi's in Bi₂Se₃ by over half.", "The gradients are those of the magnetic state, whose order, uneven filling of the orbitals or slight distortion can give a site a gradient or an asymmetry that the structure's symmetry forbids. Where it makes a site's atoms differ, the largest is given. An NQR line leaves out the hyperfine field of that order, which would split it.", "The remaining notes are on the crystal's structure and ground state.", "The ground state's moments on uranium are the spins alone, without the orbital moments that spin–orbit coupling brings. The real moments on uranium, and their order, may be quite different, or they may vanish.", "In our tests on UO₂, CeO₂ and CeF₃, the gap in r²SCAN+U was about 1 to 3 eV too narrow (against the measured gaps in Chen and Kaltsoyannis, J. Phys. Chem. C 126, 11426, 2022; Lukens et al., Chemical Science, 2023; and Itoh et al., Journal of Luminescence, 2009).", "With spin–orbit coupling a gap in r²SCAN+U is usually too narrow, so it needn't be nearer the real one than the gap without.", "r²SCAN+U can choose the wrong magnetic order, or give one to a crystal that really has none.", "With a U, an order of the f orbitals can distort a crystal far more than it really does."], "caution": "The crystal's structure or ground state is in some doubt; see the notes after the results.", "values": {"sites": {"Cs": {"Vzz_1e21_V_per_m2": 0.54, "asymmetry": 0.41, "isotope": "133Cs", "quadrupole_coupling_size_MHz": 0.045, "highest_NQR_line_MHz": 0.009}, "U1": {"Vzz_1e21_V_per_m2": null}, "U2": {"Vzz_1e21_V_per_m2": null}, "Ta": {"Vzz_1e21_V_per_m2": -3.66, "asymmetry": 0.77, "isotope": "181Ta", "quadrupole_coupling_size_MHz": 281, "highest_NQR_line_MHz": 56.4}, "O1": {"Vzz_1e21_V_per_m2": 1.42, "asymmetry": 0.61, "Vzz_axis": "at 26° to its shortest bond (to Ta)", "isotope": "17O", "quadrupole_coupling_size_MHz": 0.88, "highest_NQR_line_MHz": 0.248}, "O2": {"Vzz_1e21_V_per_m2": 2.27, "asymmetry": 0.43, "Vzz_axis": "along b", "isotope": "17O", "quadrupole_coupling_size_MHz": 1.41, "highest_NQR_line_MHz": 0.407}, "O3": {"Vzz_1e21_V_per_m2": 2.25, "asymmetry": 0.54, "Vzz_axis": "towards a neighbouring U", "isotope": "17O", "quadrupole_coupling_size_MHz": 1.4, "highest_NQR_line_MHz": 0.399}, "O4": {"Vzz_1e21_V_per_m2": 2.09, "asymmetry": 0.51, "Vzz_axis": "towards a neighbouring U", "isotope": "17O", "quadrupole_coupling_size_MHz": 1.29, "highest_NQR_line_MHz": 0.371}}}, "structure": {"cell": {"a": 13.197, "b": 7.923, "c": 7.645, "beta": 123.48}, "sites": [["Cs", "4i", 0.3711, 0, 0.1286], ["U", "2a", 0, 0, 0], ["U", "4f", 0.25, 0.25, 0.5], ["Ta", "2c", 0, 0, 0.5], ["O", "4i", 0.0615, 0, 0.8019], ["O", "4i", 0.3177, 0, 0.5566], ["O", "8j", 0.1195, 0.1788, 0.5563], ["O", "8j", 0.1326, 0.1971, 0.1878]], "relaxed_in": "r²SCAN+U (U = 1 eV on uranium)", "starting_structure": "a calculated one from the Alexandria database"}, "ground_state": {"method": "r²SCAN+U", "program": "dft", "energy_above_hull_meV_per_atom": 5, "magnetic_order": "antiferromagnetic", "kind_of_order_is_decided_in_this_method": false}, "notes_on_the_results": {"notes": ["In 10²¹ V/m², Vzz comes out as −13.1 (asymmetry 0.59) at U1 and +7.42 (asymmetry 0.53) at U2. That isn't given as a value, since the f shell may be partly filled, and this calculation can't be relied on for which of its orbitals are filled.", "By Löwdin's projections, O2's p orbital along the axis of Vzz holds 1.50 electrons, and the two across it 1.61 each on average; O3's p orbital along the axis of Vzz holds 1.54 electrons, and the two across it 1.64 each on average; O4's p orbital along the axis of Vzz holds 1.50 electrons, and the two across it 1.61 each on average. These counts move charge from anions to cations, so they compare only between sites with like neighbours, and to about 0.03 electron. In our tests an imbalance of under 0.2 electron followed the gradient poorly.", "The remaining notes are on the crystal's structure and ground state.", "The crystal's relaxation began in space group R-3m with 18 atoms in the primitive cell, and didn't keep that symmetry.", "The magnetic order is undecided, since the lowest states are too close to rank with confidence. The spins lie 7.6 Å or more apart and hardly couple, so they would be paramagnetic at all but the lowest temperatures.", "The electrons with a U may settle in several states, and this is the lowest that a search found in this cell.", "The ground state's band edges weren't searched for again with spin–orbit coupling, so its gap with that may be too wide."]}, "run_times": {"this_property": ["r²SCAN+U single point with electric field gradients (36 atoms, 64 k-points, spin-polarised): 2.0 min on 16 vCPUs (Intel Xeon).", "r²SCAN+U single point (36 atoms, 64 k-points, spin-polarised): 75 s on 16 vCPUs (AMD EPYC).", "Together these used 52 vCPU-minutes."]}}